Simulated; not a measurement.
{"formula": "Ba3ZnPtO6", "space_group": "R-3c", "property": "electronic permittivity and Born charges", "method": {"name": "HSE06 perturbation theory, with the ions held, on the structure from r²SCAN", "program": "dft", "known_error": "In our tests of HSE06 on 19 crystals without moments, the electronic permittivity was typically 2% from the measured one, and at worst 35% too low."}, "notes": ["The indices and the reflectance, at normal incidence, hold well below the gap and above the vibrations, and the polarisability is by Clausius and Mossotti's relation. A single permittivity is a mean over directions, and the single index and the reflectance follow from the mean electronic permittivity. The principal indices are listed lowest first, and the birefringence is their spread.", "Tensors have x along a and y in the plane of a and b, and a Born tensor is that of the atom at its site's listed position, with a row for each direction of the field.", "The structure's stability wasn't tested in HSE06.", "The values leave out spin–orbit coupling.", "The remaining notes are on the crystal's structure and ground state.", "In our tests on compounds of Rh, Ir, Pd, Pt or Au with oxygen or a halogen, the gap in r²SCAN was typically 30 to 50% narrower than HSE06's, which may itself be too wide.", "With spin–orbit coupling a gap in r²SCAN is usually too narrow, so it needn't be nearer the real one than the gap without."], "values": {"electronic_permittivity": 4.41, "refractive_index": 2.1, "principal_refractive_indices": [2.063, 2.063, 2.171], "birefringence": 0.107, "reflectance_below_the_gap": 0.126, "electronic_polarisability_Å3_per_formula_unit": 21.6, "electronic_permittivity_tensor": [[4.26, 0, 0], [0, 4.26, 0], [0, 0, 4.71]], "born_charges_e": [{"site": "Ba", "mean": 2.88, "tensor": [[3.01, 0, 0], [0, 3.19, 0.38], [0, 0.37, 2.45]]}, {"site": "Zn", "mean": 2.19, "tensor": [[1.46, 0, 0], [0, 1.46, 0], [0, 0, 3.66]]}, {"site": "Pt", "mean": 2.35, "tensor": [[1.99, 0.05, 0], [-0.05, 1.99, 0], [0, 0, 3.07]]}, {"site": "O", "mean": -2.2, "tensor": [[-1.83, 0.48, -0.26], [0.38, -2.42, 0.52], [-0.31, 0.62, -2.34]]}]}, "structure": {"cell": {"a": 10.118, "c": 11.49}, "sites": [["Ba", "18e", 0.3621, 0, 0.25], ["Zn", "6a", 0, 0, 0.25], ["Pt", "6b", 0, 0, 0], ["O", "36f", 0.0161, 0.1619, 0.3856]], "relaxed_in": "r²SCAN", "starting_structure": "a guess, made by putting other elements into another crystal's structure, and relaxing or resizing it with learned potentials"}, "ground_state": {"method": "r²SCAN", "program": "dft", "energy_above_hull_meV_per_atom": 0, "magnetic_order": "none"}, "run_times": {"this_property": ["HSE06 single point (22 atoms, 3×3×3 k-mesh): 11 s on 16 vCPUs (AMD EPYC).", "HSE06 DFPT permittivity and Born charges with their ground state (22 atoms, 3×3×3 k-mesh, further k-points of its own for the field's response): 64 s on 32 vCPUs (Intel Xeon).", "Together these used 37 vCPU-minutes."]}}